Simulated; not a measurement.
{"subject": "Diffusion of Pt along the Σ7 (21-30)[0001] symmetric tilt boundary of Ru (hcp)", "series": ["Solutes and the host's own atoms diffusing along the Σ7 (21-30)[0001] symmetric tilt boundary of Ru (hcp), in which the moving element changes", "Diffusion of Pt along grain boundaries of Ru (hcp), in which the boundary changes", "Diffusion of Pt along the Σ7 (21-30)[0001] symmetric tilt boundary of metals, in which the host changes"], "method": "Plane-wave PAW r²SCAN, at a cutoff of 570 eV, with no spin–orbit coupling, zero-point energy, tunnelling or entropy. The periodic cell has 108 sites and one defect, 8.3 Å from its images. Its size is fixed, as are the atoms at its second boundary, 12.2 Å away. The perfect crystal's cell has 96 sites, and meshes that are about as dense. A learned potential proposed the defect's forms and the hops between them, some of several atoms at once, within about 4.5 Å of the boundary. An optimiser of ours then relaxed on r²SCAN's forces the forms that might be lowest, and the forms and saddles of the lowest routes, aiming at 0.03 eV/Å, on 6 k-points and with a Gaussian smearing of 0.25 eV. Those runs had no spin. It passed by those of the host's hops that the potential, corrected by the case's DFT results, put about 0.3 eV or more under their route's top. For some lesser hop it found only a path that stays under the route's top, and no saddle. Hops in which atoms pass from site to site in a ring round the cell were left out. Each relaxed hop was traced from end to end, in steps that move no atom by more than about 1 Å, so a short one may have no points but its ends and its top. No frequencies were calculated. Each energy is a single point on 39 k-points, with a search for lower electronic states, extrapolated from a smearing of 0.15 eV. There the program solves a few k-points and interpolates to the rest, and the search's trials take a coarser mesh. The other methods are such single points on r²SCAN's deciding structures, on 39 k-points, scaled to their own volume of Ru: PBEsol (360 eV, lengths × 0.9954) and RPBE (360 eV, lengths × 1.0116). Lengths, charges and moments are r²SCAN's. A route is a chain of hops that carries Pt on without end, at least partly along the named direction, and its migration barrier is its highest point over that defect's lowest form. A guest and its vacancy or extra atom travel together, within about half the cell's width, so routes on which they part are left out. Each activation energy counts from the lowest state in its own cell, so where the boundary binds the mover it can have a higher one than the crystal and still carry more. An activation energy adds the cost of forming that defect from the lowest state of Pt in the same cell, with the host's atoms taken from or given to the perfect crystal.", "known_errors": "In random cases without a gap, a second search, twice as hard and on another potential, changed the easiest direction's value by 0.03 eV on average (2% of the mean value), and by over 0.1 eV in 4 of 32, and the other direction's by 0.02 eV on average (1% of the mean value), and by over 0.1 eV in 3 of 32. In tests, mostly of metals' grain boundaries, a new search in a cell of about twice the area changed the easiest direction's value by 0.15 eV on average (8% of the mean value), and by over 0.1 eV in 7 of 12, and the other direction's by 0.13 eV on average (6% of the mean value), and by over 0.1 eV in 3 of 11. One ordered boundary or interface at 0 K isn't a real one, which is more disordered and has many routes.", "lab_check": "This sort missed its lab check, of activation energies in metals. Differences between guests in one metal were off by 0.41 eV, or 148% of their measured size. Differences between metals' self-diffusion were off by 0.50 eV, or 54% of their measured size. Most guests' measurements are of the triple product, which includes segregation, and were compared with the route's top over the guest in the perfect crystal. The median of three of our higher-energy boundaries stood for a polycrystal. Each was taken in its easiest direction, though a real polycrystal needs the harder ones too.", "clean_boundary": {"method": "r²SCAN", "crystal": "hcp", "sigma": 7, "disorientation_deg": 21.79, "energy_J_m2": 1.841, "excess_volume_A": 0.29, "work_of_separation_J_m2": 5.22, "roomiest_hole_radius_A": 2.02, "roomiest_hole_radius_in_the_bulk_A": 1.89, "repeat_in_coincidence_cells": 1, "found_by": "A search of 1,330 trials on interatomic potentials, ranked by the learned PET-MAD, varied the grains' slide, the boundary's number of atoms and its repeat, at the crystal's composition. r²SCAN relaxed the lowest candidates, and this is the lowest of those that ended soundly, or the simplest that ties with it."}, "in_the_perfect_crystal": [{"defect": "Pt on a site", "searched": {"PET-MAD": {"starts": 5, "forms": 1}, "r²SCAN": {"forms": 1}}, "forms": [{"form": "A", "Pt": {"neighbours_A": {"Ru": [2.67, 2.67, 2.67, 2.67, 2.67, 2.67, 2.72, 2.72, 2.72, 2.72, 2.72, 2.72]}, "next_atom_beyond_those_A": 3.78, "Voronoi_volume_A3": 13.9, "from_the_nearest_Ru_site_A": 0.0, "Bader_charge_e": -0.56}, "over_the_lowest_form_eV": {"r²SCAN": 0.0}}], "lowest_form_over_the_lowest_state_of_Pt_here_eV": {"r²SCAN": 0.0, "PBEsol": 0.0, "RPBE": 0.0}}, {"defect": "Pt in place of Ru, with one Ru vacancy", "searched": {"PET-MAD": {"starts": 40, "forms": 8, "paths": 27}, "r²SCAN": {"forms": 4, "paths": 3, "further_tops_looked_at": 2}}, "forms": [{"form": "A", "Pt": {"neighbours_A": {"Ru": [2.66, 2.66, 2.66, 2.66, 2.68, 2.68, 2.7, 2.7, 2.73, 2.74, 2.78]}, "next_atom_beyond_those_A": 3.74, "Voronoi_volume_A3": 14.9, "from_the_nearest_Ru_site_A": 0.04, "Bader_charge_e": -0.57}, "emptiest_Ru_site_before_it_was_emptied": {"neighbours_A": {"Ru": [2.64, 2.64, 2.64, 2.64, 2.64, 2.64, 2.7, 2.7, 2.7, 2.7, 2.7, 2.7]}, "next_atom_beyond_those_A": 3.78, "Voronoi_volume_A3": 13.5}, "nearest_atom_to_that_site_now_A": 2.61, "Pt_to_that_A": 2.67, "over_the_lowest_form_eV": {"r²SCAN": 0.0}}, {"form": "B", "Pt": {"neighbours_A": {"Ru": [2.67, 2.67, 2.67, 2.67, 2.67, 2.67, 2.72, 2.72, 2.72, 2.72, 2.73, 2.73]}, "next_atom_beyond_those_A": 3.77, "Voronoi_volume_A3": 13.9, "from_the_nearest_Ru_site_A": 0.0, "Bader_charge_e": -0.56}, "emptiest_Ru_site_before_it_was_emptied": {"neighbours_A": {"Ru": [2.64, 2.64, 2.64, 2.64, 2.64, 2.64, 2.7, 2.7, 2.7, 2.7, 2.7, 2.7]}, "next_atom_beyond_those_A": 3.78, "Voronoi_volume_A3": 13.5}, "nearest_atom_to_that_site_now_A": 2.61, "Pt_to_that_A": 4.69, "over_the_lowest_form_eV": {"r²SCAN": 0.26}}], "lowest_form_over_the_lowest_state_of_Pt_here_eV": {"r²SCAN": 2.6, "PBEsol": 2.83, "RPBE": 2.44}, "main_hops": [{"hop": 1, "between_forms": ["A", "A"], "atoms_that_move_A": [["Pt", 2.63]], "Pt_at_the_top": {"neighbours_A": {"Ru": [2.44, 2.49, 2.49, 2.58, 2.81, 2.81, 2.82, 2.82]}, "next_atom_beyond_those_A": 3.48, "Voronoi_volume_A3": 17.1, "Bader_charge_e": -0.45}, "top_over_its_two_ends_eV": {"r²SCAN": [2.25, 2.25]}, "top_over_the_lowest_form_eV": {"r²SCAN": 2.25}}, {"hop": 2, "between_forms": ["A", "A"], "atoms_that_move_A": [["Ru", 2.71]], "Ru_at_the_top": {"neighbours_A": {"Ru": [2.36, 2.45, 2.45, 2.79, 2.79, 2.79, 2.79], "Pt": [2.6]}, "next_atom_beyond_those_A": 3.46, "Voronoi_volume_A3": 16.8, "Bader_charge_e": 0.15}, "top_over_its_two_ends_eV": {"r²SCAN": [2.33, 2.33]}, "top_over_the_lowest_form_eV": {"r²SCAN": 2.33}}, {"hop": 3, "between_forms": ["A", "B"], "atoms_that_move_A": [["Ru", 2.67]], "Ru_at_the_top": {"neighbours_A": {"Ru": [2.39, 2.44, 2.44, 2.55, 2.8, 2.8, 2.83, 2.83]}, "next_atom_beyond_those_A": 3.45, "Voronoi_volume_A3": 16.8, "Bader_charge_e": 0.1}, "top_over_its_two_ends_eV": {"r²SCAN": [2.43, 2.17]}, "top_over_the_lowest_form_eV": {"r²SCAN": 2.43}}], "lowest_route_in_any_direction": {"hops_in_a_repeat": 5, "repeat_A": 2.7, "highest_hop": 3, "migration_barrier_eV": {"r²SCAN": 2.43, "PBEsol": 2.51, "RPBE": 2.24}}}, {"defect": "Pt as an interstitial, or on a site beside an interstitial Ru atom", "not_calculated": "The learned potential put this defect's forms, and any routes that it found, over 1 eV above another's."}], "at_the_boundary": [{"defect": "Pt on a site", "searched": {"PET-MAD": {"starts": 35, "forms": 19}, "r²SCAN": {"forms": 1}}, "forms": [{"form": "A", "Pt": {"height_A": 0.79, "neighbours_A": {"Ru": [2.66, 2.75, 2.8, 2.8, 2.84, 2.86, 2.86, 2.95, 2.95, 3.01, 3.01, 3.11, 3.2]}, "next_atom_beyond_those_A": 3.5, "Voronoi_volume_A3": 17.0, "from_the_nearest_Ru_site_A": 0.21, "Bader_charge_e": -0.52}, "over_the_lowest_form_eV": {"r²SCAN": 0.0}}], "lowest_form_over_the_lowest_state_of_Pt_here_eV": {"r²SCAN": 0.0, "PBEsol": 0.0, "RPBE": 0.0}}, {"defect": "Pt in place of Ru, with one Ru vacancy", "searched": {"PET-MAD": {"starts": 292, "forms": 268, "paths": 542}, "r²SCAN": {"forms": 23, "paths": 17, "further_tops_looked_at": 10}}, "forms": [{"form": "A", "Pt": {"height_A": 0.79, "neighbours_A": {"Ru": [2.72, 2.72, 2.81, 2.81, 2.85, 2.86, 2.87, 2.87, 3.04, 3.08, 3.11, 3.11]}, "next_atom_beyond_those_A": 3.72, "Voronoi_volume_A3": 18.0, "from_the_nearest_Ru_site_A": 0.37, "Bader_charge_e": -0.53}, "emptiest_Ru_site_before_it_was_emptied": {"height_A": 0.61, "neighbours_A": {"Ru": [2.38, 2.41, 2.55, 2.62, 2.62, 2.65, 2.65, 2.69, 2.91, 3.07, 3.07]}, "next_atom_beyond_those_A": 3.51, "Voronoi_volume_A3": 14.0}, "nearest_atom_to_that_site_now_A": 2.11, "Pt_to_that_A": 2.11, "over_the_lowest_form_eV": {"r²SCAN": 0.0}}, {"form": "B", "Pt": {"height_A": 0.81, "neighbours_A": {"Ru": [2.66, 2.75, 2.77, 2.77, 2.77, 2.78, 2.83, 2.86, 2.91, 3.02, 3.05, 3.12]}, "next_atom_beyond_those_A": 3.44, "Voronoi_volume_A3": 16.7, "from_the_nearest_Ru_site_A": 0.2, "Bader_charge_e": -0.55}, "emptiest_Ru_site_before_it_was_emptied": {"height_A": 0.61, "neighbours_A": {"Ru": [2.38, 2.41, 2.55, 2.62, 2.62, 2.65, 2.65, 2.69, 2.91, 3.07, 3.07]}, "next_atom_beyond_those_A": 3.51, "Voronoi_volume_A3": 14.0}, "nearest_atom_to_that_site_now_A": 2.13, "Pt_to_that_A": 3.02, "over_the_lowest_form_eV": {"r²SCAN": 0.1}}, {"form": "C", "Pt": {"height_A": 3.12, "neighbours_A": {"Ru": [2.5, 2.6, 2.62, 2.64, 2.64, 2.67, 2.69, 2.69, 2.74, 2.94]}, "next_atom_beyond_those_A": 3.62, "Voronoi_volume_A3": 15.3, "from_the_nearest_Ru_site_A": 0.08, "Bader_charge_e": -0.55}, "emptiest_Ru_site_before_it_was_emptied": {"height_A": 1.77, "neighbours_A": {"Ru": [2.38, 2.56, 2.58, 2.58, 2.59, 2.6, 2.66, 2.66, 2.75, 2.75, 2.88]}, "next_atom_beyond_those_A": 3.57, "Voronoi_volume_A3": 13.3}, "nearest_atom_to_that_site_now_A": 2.1, "Pt_to_that_A": 2.57, "over_the_lowest_form_eV": {"r²SCAN": 0.47}}, {"form": "D", "Pt": {"height_A": 1.76, "neighbours_A": {"Ru": [2.44, 2.56, 2.6, 2.6, 2.6, 2.65, 2.7, 2.7, 2.8, 2.8, 2.84]}, "next_atom_beyond_those_A": 3.52, "Voronoi_volume_A3": 13.7, "from_the_nearest_Ru_site_A": 0.09, "Bader_charge_e": -0.55}, "emptiest_Ru_site_before_it_was_emptied": {"height_A": 0.61, "neighbours_A": {"Ru": [2.38, 2.41, 2.55, 2.62, 2.62, 2.65, 2.65, 2.69, 2.91, 3.07, 3.07]}, "next_atom_beyond_those_A": 3.51, "Voronoi_volume_A3": 14.0}, "nearest_atom_to_that_site_now_A": 2.13, "Pt_to_that_A": 4.88, "over_the_lowest_form_eV": {"r²SCAN": 0.65}}, {"form": "E", "Pt": {"height_A": 1.83, "neighbours_A": {"Ru": [2.42, 2.48, 2.53, 2.6, 2.61, 2.65, 2.65, 2.7, 2.87, 3.06, 3.06]}, "next_atom_beyond_those_A": 3.47, "Voronoi_volume_A3": 14.0, "from_the_nearest_Ru_site_A": 0.07, "Bader_charge_e": -0.58}, "emptiest_Ru_site_before_it_was_emptied": {"height_A": 1.77, "neighbours_A": {"Ru": [2.38, 2.56, 2.58, 2.58, 2.59, 2.6, 2.66, 2.66, 2.75, 2.75, 2.88]}, "next_atom_beyond_those_A": 3.57, "Voronoi_volume_A3": 13.3}, "nearest_atom_to_that_site_now_A": 2.1, "Pt_to_that_A": 4.26, "over_the_lowest_form_eV": {"r²SCAN": 0.78}}, {"form": "F", "Pt": {"height_A": 0.59, "neighbours_A": {"Ru": [2.65, 2.65, 2.69, 2.69, 2.7, 2.7, 2.7, 2.74, 2.75, 2.82, 2.82]}, "next_atom_beyond_those_A": 3.66, "Voronoi_volume_A3": 15.4, "from_the_nearest_Ru_site_A": 0.07, "Bader_charge_e": -0.57}, "emptiest_Ru_site_before_it_was_emptied": {"height_A": 0.56, "neighbours_A": {"Ru": [2.56, 2.59, 2.61, 2.62, 2.65, 2.65, 2.65, 2.66, 2.66, 2.66, 2.66]}, "next_atom_beyond_those_A": 3.6, "Voronoi_volume_A3": 13.4}, "nearest_atom_to_that_site_now_A": 2.43, "Pt_to_that_A": 2.6, "over_the_lowest_form_eV": {"r²SCAN": 1.07}}, {"form": "G", "Pt": {"height_A": 1.48, "neighbours_A": {"Ru": [2.63, 2.63, 2.66, 2.69, 2.71, 2.72, 2.73, 2.75, 2.76, 2.78, 2.79]}, "next_atom_beyond_those_A": 3.32, "Voronoi_volume_A3": 14.7, "from_the_nearest_Ru_site_A": 0.31, "Bader_charge_e": -0.58}, "emptiest_Ru_site_before_it_was_emptied": {"height_A": 1.97, "neighbours_A": {"Ru": [2.56, 2.6, 2.62, 2.62, 2.63, 2.63, 2.63, 2.65, 2.65, 2.65, 2.9]}, "next_atom_beyond_those_A": 3.69, "Voronoi_volume_A3": 13.7}, "nearest_atom_to_that_site_now_A": 1.62, "Pt_to_that_A": 4.14, "host_atoms_well_off_their_sites": 2, "over_the_lowest_form_eV": {"r²SCAN": 1.36}}, {"form": "H", "Pt": {"height_A": 0.54, "neighbours_A": {"Ru": [2.53, 2.58, 2.61, 2.61, 2.64, 2.66, 2.67, 2.69, 2.7]}, "next_atom_beyond_those_A": 3.28, "Voronoi_volume_A3": 15.2, "from_the_nearest_Ru_site_A": 0.08, "Bader_charge_e": -0.55}, "emptiest_Ru_site_before_it_was_emptied": {"height_A": 0.59, "neighbours_A": {"Ru": [2.64, 2.64, 2.64, 2.64, 2.65, 2.66, 2.66, 2.7, 2.71, 2.76, 2.88, 2.91]}, "next_atom_beyond_those_A": 3.68, "Voronoi_volume_A3": 14.0}, "nearest_atom_to_that_site_now_A": 1.49, "Pt_to_that_A": 2.6, "host_atoms_well_off_their_sites": 2, "over_the_lowest_form_eV": {"r²SCAN": 1.76}}], "lowest_form_over_the_lowest_state_of_Pt_here_eV": {"r²SCAN": 1.11, "PBEsol": 1.2, "RPBE": 1.04}, "main_hops": [{"hop": 1, "between_forms": ["C", "E"], "atoms_that_move_A": [["Pt", 2.55], ["Ru", 2.55]], "Pt_at_the_top": {"height_A": 1.94, "neighbours_A": {"Ru": [2.49, 2.49, 2.5, 2.56, 2.6, 2.63, 2.68, 2.86, 2.92, 2.95]}, "next_atom_beyond_those_A": 3.4, "Voronoi_volume_A3": 14.4, "Bader_charge_e": -0.56}, "top_over_its_two_ends_eV": {"r²SCAN": [1.17, 0.86]}, "top_over_the_lowest_form_eV": {"r²SCAN": 1.64}}, {"hop": 2, "between_forms": ["one that isn't listed", "one that isn't listed"], "atoms_that_move_A": [["Ru", 2.59], ["Ru", 2.59]], "Ru_at_the_top": {"height_A": 0.73, "neighbours_A": {"Ru": [2.44, 2.45, 2.45, 2.5, 2.59, 2.61, 2.7, 2.88, 2.89, 2.9]}, "next_atom_beyond_those_A": 3.35, "Voronoi_volume_A3": 13.9, "Bader_charge_e": -0.03}, "top_over_the_lowest_form_eV": {"r²SCAN": 1.75}}, {"hop": 3, "between_forms": ["G", "D"], "atoms_that_move_A": [["Ru", 1.85], ["Ru", 1.05]], "Ru_at_the_top": {"height_A": 1.36, "neighbours_A": {"Ru": [2.36, 2.4, 2.53, 2.57, 2.58, 2.82]}, "next_atom_beyond_those_A": 2.99, "Voronoi_volume_A3": 15.9, "Bader_charge_e": 0.04}, "top_over_its_two_ends_eV": {"r²SCAN": [0.44, 1.15]}, "top_over_the_lowest_form_eV": {"r²SCAN": 1.8}}, {"hop": 4, "between_forms": ["H", "F"], "atoms_that_move_A": [["Pt", 2.53], ["Ru", 1.31], ["Ru", 0.97]], "Pt_at_the_top": {"height_A": 0.49, "neighbours_A": {"Ru": [2.51, 2.52, 2.54, 2.55, 2.71, 2.78, 2.91, 2.99, 3.03]}, "next_atom_beyond_those_A": 3.21, "Voronoi_volume_A3": 16.6, "Bader_charge_e": -0.51}, "top_over_its_two_ends_eV": {"r²SCAN": [1.01, 1.69]}, "top_over_the_lowest_form_eV": {"r²SCAN": 2.76}}], "lowest_route_along_[0001]": {"hops_in_a_repeat": 11, "repeat_A": {"[0001]": 4.26, "[4-510]": 0.0}, "highest_hop": 3, "migration_barrier_eV": {"r²SCAN": 1.8, "PBEsol": 1.83, "RPBE": 1.68}}, "lowest_route_along_[4-510]": {"hops_in_a_repeat": 14, "repeat_A": {"[0001]": 0.0, "[4-510]": 7.15}, "highest_hop": 4, "migration_barrier_eV": {"r²SCAN": 2.76, "PBEsol": 2.96, "RPBE": 2.58}}}, {"defect": "Pt as an interstitial, or on a site beside an interstitial Ru atom", "searched": {"PET-MAD": {"starts": 207, "forms": 104, "paths": 1263}, "r²SCAN": {"forms": 41, "paths": 12, "further_tops_looked_at": 31}}, "forms": [{"form": "A", "Pt": {"height_A": 0.64, "neighbours_A": {"Ru": [2.69, 2.82, 2.83, 2.91, 2.91, 2.91, 2.91, 2.95, 2.95, 2.98, 2.98, 3.35, 3.38, 3.44, 3.49, 3.58, 3.58]}, "next_atom_beyond_those_A": 4.38, "Voronoi_volume_A3": 17.9, "from_the_nearest_Ru_site_A": 0.36, "Bader_charge_e": -0.51}, "Ru_atom_farthest_off_a_site": {"height_A": 0.48, "neighbours_A": {"Ru": [2.14, 2.47, 2.56, 2.56, 2.58, 2.58, 2.63, 2.63, 2.69]}, "next_atom_beyond_those_A": 3.46, "Voronoi_volume_A3": 13.3, "from_the_nearest_Ru_site_A": 1.48}, "Pt_to_that_A": 4.41, "host_atoms_well_off_their_sites": 1, "over_the_lowest_form_eV": {"r²SCAN": 0.0}}, {"form": "B", "Pt": {"height_A": 0.62, "neighbours_A": {"Ru": [2.7, 2.9, 2.9, 2.9, 2.9, 2.9, 2.91, 2.93, 2.93, 2.94, 2.94, 3.15, 3.16, 3.44, 3.47, 3.5, 3.54, 3.62, 3.62]}, "next_atom_beyond_those_A": 4.46, "Voronoi_volume_A3": 17.7, "from_the_nearest_Ru_site_A": 0.38, "Bader_charge_e": -0.48}, "Ru_atom_farthest_off_a_site": {"height_A": 0.59, "neighbours_A": {"Ru": [2.23, 2.38, 2.38, 2.52, 2.53]}, "next_atom_beyond_those_A": 2.86, "Voronoi_volume_A3": 14.2, "from_the_nearest_Ru_site_A": 1.22}, "Pt_to_that_A": 3.15, "host_atoms_well_off_their_sites": 2, "over_the_lowest_form_eV": {"r²SCAN": 0.08}}, {"form": "C", "Pt": {"height_A": 2.42, "neighbours_A": {"Ru": [2.58, 2.59, 2.62, 2.64, 2.72, 2.72, 2.75, 2.77, 2.8, 2.84]}, "next_atom_beyond_those_A": 3.26, "Voronoi_volume_A3": 15.6, "from_the_nearest_Ru_site_A": 0.14, "Bader_charge_e": -0.56}, "Ru_atom_farthest_off_a_site": {"height_A": 0.49, "neighbours_A": {"Ru": [2.14, 2.47, 2.56, 2.56, 2.57, 2.59, 2.65, 2.65, 2.7]}, "next_atom_beyond_those_A": 3.48, "Voronoi_volume_A3": 13.4, "from_the_nearest_Ru_site_A": 1.49}, "Pt_to_that_A": 3.81, "host_atoms_well_off_their_sites": 2, "over_the_lowest_form_eV": {"r²SCAN": 0.31}}, {"form": "D", "Pt": {"height_A": 1.68, "neighbours_A": {"Ru": [2.25, 2.49, 2.57, 2.58, 2.58, 2.59, 2.65, 2.66, 2.72]}, "next_atom_beyond_those_A": 3.53, "Voronoi_volume_A3": 13.9, "from_the_nearest_Ru_site_A": 0.7, "Bader_charge_e": -0.52}, "Ru_atom_farthest_off_a_site": {"height_A": 0.57, "neighbours_A": {"Pt": [2.25], "Ru": [2.42, 2.51, 2.54, 2.56, 2.6, 2.63, 2.64, 2.69]}, "next_atom_beyond_those_A": 3.5, "Voronoi_volume_A3": 13.4, "from_the_nearest_Ru_site_A": 1.57}, "Pt_to_that_A": 2.25, "host_atoms_well_off_their_sites": 2, "over_the_lowest_form_eV": {"r²SCAN": 0.89}}, {"form": "E", "Pt": {"height_A": 0.56, "neighbours_A": {"Ru": [2.62, 2.63, 2.64, 2.66, 2.66, 2.66, 2.67, 2.67, 2.68, 2.71, 2.74]}, "next_atom_beyond_those_A": 3.55, "Voronoi_volume_A3": 14.1, "from_the_nearest_Ru_site_A": 0.12, "Bader_charge_e": -0.59}, "Ru_atom_farthest_off_a_site": {"height_A": 0.54, "neighbours_A": {"Ru": [2.29, 2.35, 2.46, 2.49, 2.6, 2.8], "Pt": [2.66]}, "next_atom_beyond_those_A": 2.93, "Voronoi_volume_A3": 14.5, "from_the_nearest_Ru_site_A": 1.65}, "Pt_to_that_A": 2.66, "host_atoms_well_off_their_sites": 2, "over_the_lowest_form_eV": {"r²SCAN": 1.52}}, {"form": "F", "Pt": {"height_A": 0.63, "neighbours_A": {"Ru": [2.48, 2.6, 2.61, 2.63, 2.64, 2.65, 2.65, 2.7, 2.75, 2.75]}, "next_atom_beyond_those_A": 3.47, "Voronoi_volume_A3": 14.9, "from_the_nearest_Ru_site_A": 0.17, "Bader_charge_e": -0.54}, "Ru_atom_farthest_off_a_site": {"height_A": 0.5, "neighbours_A": {"Ru": [2.15, 2.49, 2.51, 2.58, 2.6, 2.61, 2.63, 2.73], "Pt": [2.7]}, "next_atom_beyond_those_A": 3.47, "Voronoi_volume_A3": 13.7, "from_the_nearest_Ru_site_A": 1.5}, "Pt_to_that_A": 2.7, "host_atoms_well_off_their_sites": 2, "over_the_lowest_form_eV": {"r²SCAN": 2.73}}], "lowest_form_over_the_lowest_state_of_Pt_here_eV": {"r²SCAN": 1.31, "PBEsol": 1.4, "RPBE": 1.24}, "main_hops": [{"hop": 1, "between_forms": ["D", "C"], "atoms_that_move_A": [["Ru", 2.42], ["Pt", 2.39]], "Pt_at_the_top": {"height_A": 1.77, "neighbours_A": {"Ru": [2.33, 2.46, 2.5, 2.51, 2.55, 2.65, 2.81, 2.9]}, "next_atom_beyond_those_A": 3.03, "Voronoi_volume_A3": 14.5, "Bader_charge_e": -0.52}, "top_over_its_two_ends_eV": {"r²SCAN": [0.61, 1.18]}, "top_over_the_lowest_form_eV": {"r²SCAN": 1.5}}, {"hop": 2, "between_forms": ["one that isn't listed", "F"], "atoms_that_move_A": [["Ru", 2.55], ["Ru", 2.52]], "Ru_at_the_top": {"height_A": 0.51, "neighbours_A": {"Ru": [2.46, 2.47, 2.54, 2.59, 2.59, 2.72, 2.74, 2.94, 3.06]}, "next_atom_beyond_those_A": 3.18, "Voronoi_volume_A3": 16.1, "Bader_charge_e": 0.04}, "top_over_the_lowest_form_eV": {"r²SCAN": 3.7}}, {"hop": 3, "between_forms": ["F", "E"], "atoms_that_move_A": [["Pt", 2.63], ["Ru", 0.98], ["Ru", 0.96]], "Pt_at_the_top": {"height_A": 0.19, "neighbours_A": {"Ru": [2.45, 2.51, 2.56, 2.59, 2.76, 2.79, 2.81, 2.88]}, "next_atom_beyond_those_A": 3.23, "Voronoi_volume_A3": 16.6, "Bader_charge_e": -0.47}, "top_over_its_two_ends_eV": {"r²SCAN": [1.05, 2.26]}, "top_over_the_lowest_form_eV": {"r²SCAN": 3.78}}], "lowest_route_along_[0001]": {"hops_in_a_repeat": 4, "repeat_A": {"[0001]": 4.26, "[4-510]": 0.0}, "highest_hop": 1, "migration_barrier_eV": {"r²SCAN": 1.5, "PBEsol": 1.56, "RPBE": 1.39}}, "lowest_route_along_[4-510]": {"highest_hop": 3, "migration_barrier_eV": {"r²SCAN": 3.78, "PBEsol": 4.07, "RPBE": 3.54}}}], "result": {"in the perfect crystal": {"carried_in_r²SCAN_by": "Pt in place of Ru, with one Ru vacancy", "activation_energy_eV": {"r²SCAN": 5.03, "PBEsol": 5.34, "RPBE": 4.68}}, "along [0001]": {"carried_in_r²SCAN_by": "Pt as an interstitial, or on a site beside an interstitial Ru atom", "activation_energy_eV": {"r²SCAN": 2.81, "PBEsol": 2.97, "RPBE": 2.62}}, "along [4-510]": {"carried_in_r²SCAN_by": "Pt in place of Ru, with one Ru vacancy", "activation_energy_eV": {"r²SCAN": 3.88, "PBEsol": 4.15, "RPBE": 3.62}}, "segregation_energy_eV_negative_if_bound": {"r²SCAN": -0.49, "PBEsol": -0.46, "RPBE": -0.45}, "easiest_top_over_the_lowest_state_in_the_perfect_crystal_eV": {"r²SCAN": 2.32, "PBEsol": 2.51, "RPBE": 2.17}, "easiest_direction_less_the_perfect_crystal_eV": {"r²SCAN": -2.22, "PBEsol": -2.37, "RPBE": -2.06}, "agreement": "The methods agree on the sign. In r²SCAN, PBEsol and RPBE the activation energy is lower along the boundary. They span 0.31 eV, or 13% of the largest.", "with_the_segregation_energy_counted": {"about": "That difference plus the segregation energy is the change in the activation energy of the flux of Pt, while it's dilute and in equilibrium with the perfect crystal. A strongly bound one soon fills its sites, and then gains less.", "easiest_direction_less_the_perfect_crystal_eV": {"r²SCAN": -2.71, "PBEsol": -2.83, "RPBE": -2.51}, "agreement": "The methods agree on the sign. In r²SCAN, PBEsol and RPBE that flux has a lower activation energy along the boundary. They span 0.32 eV, or 11% of the largest."}, "log10_rates": {"about": "The common logarithm of (kT/h) exp(−E/kT), per second, with that activation energy as E. The prefactor is assumed, and entropies and correlation are left out, so it may be off by a few powers of ten.", "at_100_C": {"easiest direction": {"r²SCAN": -25.1, "PBEsol": -27.2, "RPBE": -22.5, "spread": 4.7}, "perfect crystal": {"r²SCAN": -55.0, "PBEsol": -59.2, "RPBE": -50.3, "spread": 8.9}}, "at_400_C": {"easiest direction": {"r²SCAN": -7.9, "PBEsol": -9.1, "RPBE": -6.5, "spread": 2.6}, "perfect crystal": {"r²SCAN": -24.5, "PBEsol": -26.8, "RPBE": -21.9, "spread": 4.9}}}}, "structures": {"of": "Pt as an interstitial, or on a site beside an interstitial Ru atom, at the boundary, relaxed in r²SCAN", "cell_A": [[4.2623, 7.1544, 0.0], [-4.2623, 7.1544, 0.0], [0.0, 0.0, 24.4834]], "boundary_at_z_A": 12.24, "symbols": "Ru Ru Ru Ru Ru Ru Ru Ru Ru Ru Ru Ru Ru Ru Ru Ru Ru Ru Ru Ru Ru Ru Ru Ru Ru Ru Ru Ru Ru Ru Ru Ru Ru Ru Ru Ru Ru Ru Ru Ru Ru Ru Ru Ru Ru Ru Ru Ru Ru Ru Ru Ru Ru Ru Ru Ru Ru Ru Ru Ru Ru Ru Ru Ru Ru Ru Ru Ru Ru Ru Ru Ru Ru Ru Ru Ru Ru Ru Ru Ru Ru Ru Ru Ru Ru Ru Ru Ru Ru Ru Ru Ru Ru Ru Ru Ru Ru Ru Ru Ru Ru Ru Ru Ru Ru Ru Ru Ru Pt", "lowest_form_A": [[1.07, 2.71, 0.56], [3.2, 4.31, 0.59], [1.07, 0.13, 0.99], [3.2, 1.68, 1.77], [1.07, 2.33, 22.51], [3.2, 6.45, 23.43], [1.07, 4.99, 23.68], [3.2, 1.66, 23.88], [1.07, 9.87, 0.56], [3.2, 11.46, 0.59], [1.07, 7.28, 0.99], [3.2, 8.84, 1.77], [1.07, 9.48, 22.51], [3.2, 13.6, 23.43], [1.07, 12.14, 23.68], [3.2, 8.81, 23.88], [1.07, 4.82, 2.04], [3.2, 6.3, 2.31], [1.06, 2.25, 3.1], [3.2, 3.8, 3.27], [1.07, 6.86, 3.8], [3.2, 1.22, 4.25], [1.07, 4.31, 4.74], [3.2, 5.85, 5.0], [1.06, 1.75, 5.68], [3.2, 3.28, 5.93], [1.06, 6.36, 6.47], [3.2, 0.74, 6.81], [1.06, 3.8, 7.39], [3.2, 5.34, 7.63], [1.06, 1.25, 8.3], [3.2, 2.79, 8.6], [1.06, 5.86, 9.08], [3.2, 0.27, 9.35], [1.06, 3.29, 10.07], [3.2, 4.82, 10.22], [1.01, 0.77, 10.95], [3.2, 2.26, 11.29], [-1.07, 6.88, 11.76], [1.07, 2.8, 12.83], [3.2, 4.39, 12.83], [1.1, 5.39, 11.61], [1.1, 5.43, 14.04], [3.2, 2.3, 14.38], [1.01, 0.81, 14.71], [3.2, 4.88, 15.43], [1.06, 3.35, 15.59], [3.2, 0.32, 16.31], [1.07, 5.92, 16.58], [3.2, 2.85, 17.06], [1.06, 1.31, 17.35], [3.2, 5.41, 18.04], [1.06, 3.88, 18.27], [3.2, 0.8, 18.84], [1.06, 6.43, 19.21], [3.2, 3.36, 19.73], [1.06, 1.82, 19.96], [3.2, 5.9, 20.67], [1.06, 4.38, 20.94], [3.2, 1.31, 21.38], [1.07, 6.95, 21.82], [3.2, 3.9, 22.42], [1.07, 11.98, 2.04], [3.2, 13.46, 2.31], [1.07, 9.4, 3.1], [3.2, 10.95, 3.27], [1.07, 14.01, 3.8], [3.2, 8.37, 4.25], [1.07, 11.46, 4.74], [3.2, 13.0, 4.99], [1.07, 8.9, 5.68], [3.2, 10.43, 5.93], [1.07, 13.51, 6.47], [3.2, 7.88, 6.85], [1.07, 10.96, 7.39], [3.2, 12.49, 7.63], [1.08, 8.41, 8.3], [3.2, 9.92, 8.59], [1.07, 13.02, 9.08], [3.2, 7.36, 9.45], [1.07, 10.45, 10.07], [3.2, 11.95, 10.24], [1.12, 7.92, 10.95], [3.2, 9.44, 11.31], [1.03, 12.55, 11.61], [3.2, 11.56, 12.83], [1.06, 9.96, 12.83], [3.2, 14.08, 13.89], [1.03, 12.59, 14.04], [3.2, 9.48, 14.37], [1.12, 7.96, 14.71], [3.2, 12.0, 15.42], [1.07, 10.5, 15.59], [3.2, 7.42, 16.21], [1.07, 13.07, 16.58], [3.2, 9.98, 17.07], [1.08, 8.47, 17.35], [3.2, 12.56, 18.04], [1.07, 11.03, 18.27], [3.2, 7.95, 18.8], [1.07, 13.58, 19.21], [3.2, 10.51, 19.73], [1.07, 8.98, 19.96], [3.2, 13.06, 20.68], [1.07, 11.54, 20.94], [3.2, 8.46, 21.38], [1.06, 14.11, 21.82], [3.2, 11.05, 22.42], [-1.06, -0.07, 12.88]], "top_of_the_easiest_route_A": [[1.07, 2.71, 0.56], [3.2, 4.31, 0.59], [1.07, 0.13, 0.99], [3.2, 1.68, 1.77], [1.07, 2.33, 22.51], [3.2, 6.45, 23.43], [1.07, 4.99, 23.68], [3.2, 1.66, 23.88], [1.07, 9.87, 0.56], [3.2, 11.46, 0.59], [1.07, 7.28, 0.99], [3.2, 8.84, 1.77], [1.07, 9.48, 22.51], [3.2, 13.6, 23.43], [1.07, 12.14, 23.68], [3.2, 8.81, 23.88], [1.07, 4.82, 2.04], [3.2, 6.3, 2.31], [1.07, 2.25, 3.1], [3.2, 3.8, 3.27], [1.07, 6.86, 3.79], [3.2, 1.22, 4.24], [1.07, 4.31, 4.73], [3.2, 5.85, 4.99], [1.06, 1.76, 5.68], [3.2, 3.29, 5.93], [1.06, 6.36, 6.46], [3.2, 0.74, 6.8], [1.06, 3.81, 7.38], [3.2, 5.35, 7.63], [1.05, 1.25, 8.3], [3.2, 2.78, 8.58], [1.08, 5.88, 9.08], [3.18, 0.26, 9.38], [1.06, 3.29, 10.05], [3.2, 4.84, 10.23], [1.04, 0.78, 10.97], [3.17, 2.27, 11.29], [1.09, 5.32, 11.58], [3.15, 4.37, 12.83], [1.03, 2.81, 12.84], [3.14, 6.91, 12.2], [1.08, 5.52, 14.01], [3.21, 2.34, 14.42], [0.28, 0.48, 14.06], [3.15, 4.86, 15.45], [1.04, 3.31, 15.57], [3.29, 0.3, 16.37], [1.08, 5.88, 16.59], [3.16, 2.82, 17.08], [1.07, 1.3, 17.36], [3.2, 5.42, 18.04], [1.06, 3.88, 18.28], [3.2, 0.8, 18.86], [1.07, 6.42, 19.22], [3.2, 3.35, 19.74], [1.06, 1.81, 19.94], [3.2, 5.9, 20.68], [1.07, 4.38, 20.95], [3.2, 1.31, 21.39], [1.07, 6.95, 21.82], [3.2, 3.89, 22.42], [1.07, 11.98, 2.04], [3.2, 13.46, 2.31], [1.07, 9.4, 3.1], [3.2, 10.95, 3.27], [1.07, 14.01, 3.8], [3.2, 8.37, 4.25], [1.07, 11.47, 4.73], [3.2, 13.0, 4.99], [1.07, 8.91, 5.67], [3.2, 10.44, 5.93], [1.07, 13.52, 6.46], [3.2, 7.89, 6.83], [1.07, 10.96, 7.38], [3.2, 12.5, 7.62], [1.07, 8.4, 8.29], [3.2, 9.93, 8.58], [1.07, 13.04, 9.08], [3.2, 7.39, 9.46], [1.07, 10.47, 10.06], [3.19, 11.99, 10.23], [1.12, 7.96, 10.9], [3.2, 9.47, 11.3], [1.02, 12.53, 11.62], [3.19, 11.6, 12.81], [1.03, 9.97, 12.82], [3.36, 14.02, 11.79], [0.99, 12.37, 14.06], [3.08, 9.56, 14.39], [1.05, 7.9, 14.64], [3.2, 12.01, 15.45], [1.02, 10.46, 15.67], [3.18, 7.43, 16.19], [1.04, 13.07, 16.55], [3.21, 9.98, 17.07], [1.1, 8.46, 17.38], [3.19, 12.56, 18.04], [1.06, 11.04, 18.26], [3.2, 7.94, 18.82], [1.07, 13.58, 19.21], [3.19, 10.51, 19.73], [1.07, 8.98, 19.96], [3.2, 13.06, 20.68], [1.07, 11.54, 20.96], [3.2, 8.46, 21.38], [1.07, 14.1, 21.83], [3.2, 11.04, 22.42], [-1.55, 7.03, 14.02]]}, "run_times": ["search for forms and paths on the learned potential PET-MAD, 31 runs (95 to 109 atoms): 2 to 2,461 s each on 8 vCPUs (AMD EPYC, Intel Xeon).", "search for forms and paths on the learned potential PET-MAD, 2 runs (107 to 109 atoms): 2,125 to 5,390 s each on 16 vCPUs (AMD EPYC).", "force constants on the learned potential PET-MAD, from which DFT's optimiser starts, 30 runs (107 to 109 atoms): 29 to 221 s each on 8 vCPUs (AMD EPYC, Intel Xeon).", "r²SCAN relaxations of forms, paths and saddles in the DFT code, 37 runs (107 to 109 atoms): 13 to 294 s each on one H100.", "r²SCAN single point, with a search for lower electronic states, in the DFT code, 30 runs (95 to 109 atoms): 33 to 70 s each on one H100.", "PBEsol stresses of the perfect crystal, for its lattice, in the DFT code (2 atoms): 13 s on 16 vCPUs (AMD EPYC).", "PBEsol single point, with a search for lower electronic states, in the DFT code, 13 runs (95 to 109 atoms): 238 to 803 s each on 8 vCPUs (AMD EPYC, AMD EPYC 9755, Intel Xeon).", "RPBE stresses of the perfect crystal, for its lattice, in the DFT code (2 atoms): 13 s on 16 vCPUs (AMD EPYC).", "RPBE single point, with a search for lower electronic states, in the DFT code, 13 runs (95 to 109 atoms): 251 to 843 s each on 8 vCPUs (AMD EPYC, AMD EPYC 9755, Intel Xeon).", "r²SCAN relaxations of forms, paths and saddles in the DFT code, 7 runs (95 to 96 atoms): 265 to 959 s each on 8 vCPUs (AMD EPYC 9755)."]}